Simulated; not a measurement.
{"formula": "TcI3Br", "space_group": "P2_1/m", "property": "band gap", "method": {"name": "HSE06, without phonons or spin–orbit coupling", "program": "dft", "known_error": "In our one test on a magnet of a 4d or 5d metal HSE06's gap was about 2 eV wider than the measured one, and in 44 magnetic insulators of 3d metals it missed by 0.7 eV on average."}, "notes": ["Whether the gap is direct is judged in the zone of the magnetic cell, which is twice as large as the crystal's primitive cell and folds its bands.", "Spin–orbit coupling, which is left out, may change this gap.", "The remaining notes are on the crystal's structure and ground state.", "A non-collinear magnetic order, of which none was calculated, may be lower.", "r²SCAN+rVV10 can choose the wrong magnetic order, or give one to a crystal that really has none."], "caution": "The crystal's structure or ground state is in some doubt; see the notes after the results.", "structure": {"cell": {"a": 6.465, "b": 7.794, "c": 6.674, "beta": 96.24}, "sites": [["Tc", "2e", 0.0017, 0.25, 0.0014], ["I", "2e", 0.2977, 0.25, 0.3135], ["I", "4f", 0.2121, -0.0001, 0.8137], ["Br", "2e", 0.727, 0.25, 0.711]], "relaxed_in": "r²SCAN+rVV10", "starting_structure": "a calculated one from the Alexandria database"}, "values": {"band_gap_eV": 1.14, "gap_type": "direct", "least_direct_gap_eV": 1.14, "band_gap_with_spin_orbit_eV": null}, "ground_state": {"method": "r²SCAN+rVV10", "program": "dft", "energy_above_hull_meV_per_atom": 38, "band_gap_eV": 0.54, "band_gap_with_spin_orbit_eV": 0.41, "magnetic_order": "antiferromagnetic"}, "notes_on_the_results": {"notes": ["HSE06 with spin–orbit coupling isn't set up here for magnets. The change that the coupling makes in r²SCAN+rVV10 would leave a gap of 1.01 eV, but what it does to this partly filled shell there needn't hold in HSE06.", "The remaining notes are on the crystal's structure and ground state.", "In its magnetic order, a distortion strains the crystal by up to 0.6% and shifts atoms by up to 0.06 Å, which is averaged out in the structure that is given.", "The ground state's band edges weren't searched for again with spin–orbit coupling, so its gap with that may be too wide."]}, "run_times": {"this_property": ["HSE06 single point with band energies (20 atoms, 12 k-points, bands at 7 k-points, spin-polarised): 88 s on 32 vCPUs (Intel Xeon)."]}}